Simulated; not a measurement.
{"formula": "LaHS", "space_group": "P6_3/mmc", "property": "relaxed structure and formation energy", "method": {"name": "r²SCAN", "program": "dft", "known_error": "On compounds other than oxides and halides in our tests, it missed measured formation enthalpies by 0.06 eV per atom and volumes by 1.6% on average. Its competing phases and elements may have used any of our builds. Put on one zero, their energies agreed within 0.13 meV per atom in nine of ten, but about one magnetic run in fifty ended in another state."}, "notes": ["A learned potential took the relaxation's first steps, and DFT finished it. No distortion of lower symmetry was looked for, except any that an order of spins or orbitals brings, so the crystal may be unstable against one.", "The hull is built from a list of measured and predicted phases of these elements, in the same method. Most of those were relaxed by a learned potential and then loosely by DFT, which in a few left the potential's cell as it was.", "The formation energy leaves out zero-point energy, which matters with so much hydrogen.", "The formation energy is relative to double hcp La, H₂ molecules and orthorhombic S₈.", "The gap in r²SCAN is typically 20 to 30% too narrow, by our tests."], "caution": "Some of these results are doubtful; see the notes after them.", "structure": {"cell": {"a": 4.054, "c": 7.652}, "sites": [["La", "2c", "1/3", "2/3", 0.25], ["H", "2d", "1/3", "2/3", 0.75], ["S", "2a", 0, 0, 0]], "relaxed_in": "r²SCAN", "before_relaxation": {"source": "a calculated one, made by putting other elements into a structure from the Materials Project or the Crystallography Open Database and relaxing it with the learned potential PET-OMat", "space_group": "P6_3/mmc", "cell": {"a": 4.058, "c": 7.6}, "sites": [["La", "2c", "1/3", "2/3", 0.25], ["H", "2d", "1/3", "2/3", 0.75], ["S", "2a", 0, 0, 0]]}}, "values": {"formation_energy_eV_per_atom": -1.85, "energy_above_hull_meV_per_atom": 0, "cohesive_energy_eV_per_atom": 4.92, "band_gap_eV": 2.68, "gap_is_direct": false, "least_direct_gap_eV": 2.7, "density_g_per_cm3": 5.24, "volume_Å3_per_atom": 18.15, "magnetic_order": "none", "dimensions_of_bonding": 3, "is_polar": false, "nearest_neighbours_Å": {"La–H": 2.34, "La–S": 3.02}, "neighbours": {"La": "3 H at 2.34 Å and 6 S at 3.02 Å", "H": "3 La at 2.34 Å", "S": "6 La at 3.02 Å"}, "lowest_mixture_of_other_formulas": [{"formula": "La2H4S", "space_group": "R-3m", "share_of_atoms": 0.583, "formation_energy_eV_per_atom": -1.203, "structure_is_from": "Alexandria"}, {"formula": "La2S3", "space_group": "Pnma", "share_of_atoms": 0.417, "formation_energy_eV_per_atom": -2.517, "structure_is_from": "the Materials Project"}], "energy_above_that_mixture_meV_per_atom": -99}, "notes_on_the_results": {"notes": ["Through its 3 H and 6 S, La shares faces with 6 La, edges with 6 La, and corners with 6 La.", "Learned potentials relaxed some other structures of this formula and put them higher, and DFT didn't calculate them, so one may still be lower. The nearest is in space group P-6m2, and is estimated to lie about 50 meV per atom higher.", "The relaxed crystal is itself among the listed phases, one built by analogy with a form of PrHSe.", "No moments survive from a start with parallel spins.", "The band gap is indirect, from a point near k = (0, 0, 0.33) to Γ. At their nearest, the two edges' k-points lie 0.27 Å⁻¹ apart. The least direct gap lies at Γ. Here k is in the reciprocal axes of the conventional cell."]}, "run_times": {"relaxation_and_ground_state": ["The learned potential PET-MAD, first guess at the structure, which DFT may not use (6 atoms): 16 s on 4 vCPUs (Intel Xeon).", "r²SCAN single point, 2 runs (6 atoms): 4 s (405 k-points) and 7 s (108 k-points, spin-polarised) on 4 vCPUs (Intel Xeon).", "r²SCAN relaxation (6 atoms, 108 k-points, 4 steps): 4 s on 4 vCPUs (AMD EPYC 9R45).", "r²SCAN single point with band energies, 2 runs (6 atoms, 108 k-points): 4 s (bands at 9 k-points) and 7 s (bands at 65 k-points) on 4 vCPUs (Intel Xeon).", "Together these used 2.8 vCPU-minutes."]}}